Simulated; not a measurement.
{"material": "amorphous Ba₀.₆Al₀.₄O₁.₂ on InGaAs₂", "family": "amorphous insulators on silicon, germanium and other cubic channels", "design": {"channel": "InGaAs2", "host": "Ba", "guest": "Al", "share": 0.4, "nitrogen": 0}, "what": "one cell of amorphous Ba₀.₆Al₀.₄O₁.₂", "formula": "Al18Ba27O54", "method": "Quenched from the melt with the learned potential PET-MAD, which also gave the vibrations, and relaxed with its cell in r²SCAN (our DFT code). The gap with vibrations is from one snapshot, so its difference from the gap at rest is noisy. A gap is at Γ. It passes over one filled level for every 20 anions, and up to as many empty ones that are spread over fewer than ten atoms. Our DFT code is version 0.2.0, and VASP is version 6.6.1, in our patched build r10. PET-MAD gives forces in two ways, as the gradient of its energy and by a quicker direct prediction, which needn't agree with it. This cell was quenched with the gradient, and the glasses in the method's own check against measurements with the direct forces. The optical permittivity is from r²SCAN in VASP.", "check_against_measurements": {"summary": "This method failed its check, against internal photoemission from one group on 12 channels and photoemission from seven groups on silicon. Between channels, a change in the insulator's conduction edge over the channel's valence edge was 0.68 eV off (root mean square), where 0.5 was allowed and predicting no change gives 0.70. A change of insulator was 0.69 eV off for electrons, against 0.64, and 0.87 for holes, against 0.92. Without silica, both were about twice as far off as predicting no change. Against internal photoemission, the conduction edges of insulators other than silica lay 0.5 eV too low on silicon, on average, and 0.5 eV too high on germanium. Barriers for holes were 0.7 eV too high on average, and Al₂O₃'s and HfO₂'s on silicon 0.9 to 2.3 eV too high. Nine of the alloy channels weren't compared, SiGe among them. The channel's gap, which the barrier for electrons subtracts, is unchecked, as are the density, the permittivity and the bonds.", "properties": {}}, "caveats": ["By our own rule, a cell is partly crystallised if its cations' strongest Bragg peak is over half a perfect crystal's. Glassy ones have 0.15 to 0.4 of it, and some lie between.", "The hybrid's gaps of these glasses can miss those of real films by about 2 eV either way. Silica's is 9.9 eV against a measured 8.9 (Afanas'ev and Stesmans, 2000)."], "quench_ps": 13.8, "partly_crystallised": false, "density_g_cm3": 4.616, "optical_permittivity_zz": 3.152, "gap_ev": {"r2scan": 3.327, "hse06": 4.21, "dielectric_dependent_pbe0": 5.503, "dielectric_dependent_pbe0_with_vibrations": 5.241}, "cations": {"Al": {"anions_around": 4.0, "median_bond_angstrom": 1.764}, "Ba": {"anions_around": 5.815, "median_bond_angstrom": 2.732}}, "largest_force_left_ev_angstrom": 0.046, "structure_from_learned_potential": {"lattice_angstrom": [[12.291, 0.0, 0.0], [0.0, 12.291, 0.0], [0.0, 0.0, 12.291]], "sites_fractional": [["Al", 0.6458, 0.444, 0.4326], ["Al", 0.6153, 0.3091, 0.1837], ["Al", 0.8932, 0.792, 0.7352], ["Ba", 0.2197, 0.7404, 0.1269], ["Ba", 0.4374, 0.2493, 0.9227], ["O", 0.1755, 0.0956, 0.4821], ["O", 0.1603, 0.0255, 0.1408], ["Al", 0.08, 0.1354, 0.1929], ["O", 0.5198, 0.2002, 0.2059], ["O", 0.759, 0.8336, 0.7136], ["O", 0.1157, 0.4155, 0.6071], ["O", 0.9852, 0.9061, 0.723], ["O", 0.3074, 0.9301, 0.9952], ["Al", 0.368, 0.2069, 0.6555], ["O", 0.9445, 0.7321, 0.6107], ["O", 0.3142, 0.4565, 0.3962], ["O", 0.7396, 0.3764, 0.5156], ["O", 0.7818, 0.9532, 0.1992], ["Ba", 0.8627, 0.2812, 0.35], ["O", 0.5005, 0.8038, 0.5066], ["Ba", 0.4242, 0.6668, 0.7292], ["O", 0.1746, 0.8063, 0.6294], ["Al", 0.9707, 0.6975, 0.985], ["O", 0.6322, 0.3628, 0.3152], ["Ba", 0.8242, 0.0176, 0.598], ["O", 0.152, 0.2572, 0.217], ["Ba", 0.3752, 0.0439, 0.1952], ["Ba", 0.1743, 0.817, 0.8457], ["O", 0.0167, 0.822, 0.04], ["O", 0.2524, 0.4862, 0.0563], ["Ba", 0.2967, 0.9358, 0.514], ["O", 0.5204, 0.4456, 0.5039], ["O", 0.1871, 0.4499, 0.8334], ["Ba", 0.762, 0.4642, 0.968], ["O", 0.7849, 0.3517, 0.7999], ["Ba", 0.6764, 0.748, 0.896], ["Ba", 0.0445, 0.4927, 0.1664], ["Ba", 0.0996, 0.2807, 0.938], ["O", 0.6767, 0.9603, 0.4334], ["O", 0.9046, 0.7314, 0.8611], ["Ba", 0.9212, 0.3529, 0.6322], ["O", 0.0143, 0.0869, 0.3108], ["O", 0.2813, 0.1712, 0.0196], ["Ba", 0.3277, 0.3541, 0.1926], ["Al", 0.8154, 0.212, 0.8205], ["Al", 0.0419, 0.0677, 0.448], ["Ba", 0.5417, 0.1885, 0.4238], ["O", 0.5954, 0.8286, 0.2913], ["Al", 0.2177, 0.0434, 0.0071], ["O", 0.0176, 0.9317, 0.4919], ["O", 0.0963, 0.6289, 0.9661], ["Al", 0.5449, 0.9, 0.4124], ["O", 0.3565, 0.065, 0.6543], ["O", 0.9572, 0.199, 0.7908], ["O", 0.7981, 0.1718, 0.9585], ["O", 0.7367, 0.1278, 0.7369], ["O", 0.3074, 0.6469, 0.8936], ["Ba", 0.61, 0.396, 0.6988], ["Ba", 0.9877, 0.8727, 0.2501], ["Ba", 0.4547, 0.6327, 0.3826], ["O", 0.7499, 0.2566, 0.1578], ["O", 0.1294, 0.0362, 0.8979], ["O", 0.4906, 0.233, 0.7239], ["O", 0.4527, 0.0018, 0.3807], ["O", 0.2573, 0.2677, 0.7261], ["Al", 0.3817, 0.4144, 0.5159], ["Ba", 0.7703, 0.6325, 0.2298], ["Al", 0.5361, 0.7833, 0.1645], ["Ba", 0.553, 0.021, 0.7355], ["O", 0.51, 0.9008, 0.0888], ["O", 0.5634, 0.389, 0.0776], ["O", 0.991, 0.4338, 0.3655], ["Ba", 0.1209, 0.1035, 0.6986], ["O", 0.3728, 0.27, 0.5235], ["O", 0.8179, 0.7894, 0.3552], ["O", 0.8854, 0.6136, 0.0614], ["O", 0.9719, 0.1512, 0.0988], ["O", 0.4862, 0.8405, 0.8525], ["Al", 0.7308, 0.8927, 0.3131], ["Al", 0.2223, 0.4082, 0.7013], ["Al", 0.2098, 0.549, 0.9314], ["Ba", 0.4673, 0.5696, 0.0202], ["O", 0.3383, 0.4741, 0.6403], ["O", 0.5022, 0.057, 0.9332], ["O", 0.9588, 0.1642, 0.5176], ["O", 0.1023, 0.6817, 0.2775], ["O", 0.5816, 0.5763, 0.8326], ["O", 0.6609, 0.5805, 0.3992], ["Al", 0.8633, 0.2387, 0.0684], ["Al", 0.0412, 0.8416, 0.6008], ["O", 0.6245, 0.6946, 0.0968], ["Al", 0.4475, 0.9262, 0.9596], ["Ba", 0.1595, 0.2962, 0.4327], ["Ba", 0.0892, 0.5898, 0.4623], ["Ba", 0.9389, 0.9935, 0.9455], ["Ba", 0.6581, 0.0657, 0.0862], ["Ba", 0.7345, 0.7233, 0.5301], ["O", 0.9251, 0.363, 0.0436], ["O", 0.4181, 0.7089, 0.1939]]}, "structure_after_r2scan": {"lattice_angstrom": [[12.37, 0.156, -0.222], [0.156, 11.938, -0.077], [-0.222, -0.077, 12.328]], "sites_fractional": [["Al", 0.6403, 0.4403, 0.4339], ["Al", 0.6144, 0.3078, 0.1796], ["Al", 0.889, 0.7949, 0.7443], ["Ba", 0.2166, 0.7605, 0.1276], ["Ba", 0.4312, 0.2523, 0.9072], ["O", 0.1675, 0.0914, 0.4942], ["O", 0.1754, 0.0253, 0.1439], ["Al", 0.0833, 0.1317, 0.1926], ["O", 0.5376, 0.1883, 0.2134], ["O", 0.7575, 0.8515, 0.727], ["O", 0.1162, 0.4131, 0.5975], ["O", 0.9881, 0.9038, 0.7311], ["O", 0.3195, 0.9317, 0.9947], ["Al", 0.3615, 0.1967, 0.646], ["O", 0.933, 0.7303, 0.6196], ["O", 0.3004, 0.4657, 0.4018], ["O", 0.7326, 0.3579, 0.5107], ["O", 0.7746, 0.9778, 0.2297], ["Ba", 0.858, 0.2778, 0.3436], ["O", 0.4941, 0.7968, 0.506], ["Ba", 0.4305, 0.6602, 0.7242], ["O", 0.1656, 0.7938, 0.623], ["Al", 0.9732, 0.7025, 0.9917], ["O", 0.6354, 0.3781, 0.3039], ["Ba", 0.8248, 0.0354, 0.6067], ["O", 0.1435, 0.2632, 0.2112], ["Ba", 0.4012, 0.0271, 0.1948], ["Ba", 0.185, 0.817, 0.8391], ["O", 0.0162, 0.8319, 0.045], ["O", 0.2562, 0.4723, 0.0431], ["Ba", 0.2897, 0.9247, 0.5098], ["O", 0.5134, 0.4282, 0.4955], ["O", 0.1757, 0.4525, 0.8237], ["Ba", 0.7674, 0.4799, 0.9717], ["O", 0.7983, 0.3713, 0.8023], ["Ba", 0.6744, 0.7558, 0.9079], ["Ba", 0.0548, 0.4952, 0.171], ["Ba", 0.1008, 0.2873, 0.9399], ["O", 0.6701, 0.9526, 0.4521], ["O", 0.8975, 0.7299, 0.8691], ["Ba", 0.9214, 0.3641, 0.629], ["O", 0.0252, 0.0833, 0.3112], ["O", 0.2952, 0.1765, 0.0312], ["Ba", 0.3298, 0.3375, 0.181], ["Al", 0.8177, 0.2252, 0.8172], ["Al", 0.0363, 0.065, 0.4508], ["Ba", 0.5476, 0.1909, 0.4316], ["O", 0.5867, 0.8415, 0.2912], ["Al", 0.2291, 0.0486, 0.0129], ["O", 0.0035, 0.9302, 0.4975], ["O", 0.1004, 0.635, 0.9689], ["Al", 0.5381, 0.8988, 0.4199], ["O", 0.3488, 0.0514, 0.6571], ["O", 0.953, 0.1943, 0.7819], ["O", 0.803, 0.1771, 0.9511], ["O", 0.7246, 0.1604, 0.7276], ["O", 0.3065, 0.6426, 0.8863], ["Ba", 0.6177, 0.3768, 0.696], ["Ba", 0.972, 0.8687, 0.252], ["Ba", 0.448, 0.6273, 0.3737], ["O", 0.7514, 0.2686, 0.1465], ["O", 0.1377, 0.0483, 0.9037], ["O", 0.4883, 0.2224, 0.7063], ["O", 0.4462, 0.0071, 0.3934], ["O", 0.2606, 0.2645, 0.7254], ["Al", 0.3743, 0.4103, 0.5145], ["Ba", 0.7807, 0.5999, 0.2526], ["Al", 0.5457, 0.7768, 0.1634], ["Ba", 0.5551, 0.0141, 0.7263], ["O", 0.5336, 0.8875, 0.0702], ["O", 0.5433, 0.3738, 0.0721], ["O", 0.9718, 0.4496, 0.3561], ["Ba", 0.1228, 0.1025, 0.6998], ["O", 0.3596, 0.2621, 0.5155], ["O", 0.8082, 0.7809, 0.3552], ["O", 0.896, 0.6244, 0.0778], ["O", 0.9693, 0.1438, 0.1016], ["O", 0.4831, 0.8363, 0.8416], ["Al", 0.7229, 0.895, 0.3249], ["Al", 0.2206, 0.4072, 0.6968], ["Al", 0.2091, 0.5482, 0.9266], ["Ba", 0.4665, 0.5672, 0.0172], ["O", 0.3371, 0.4702, 0.6411], ["O", 0.5088, 0.0568, 0.9253], ["O", 0.9535, 0.17, 0.5112], ["O", 0.1161, 0.6933, 0.2819], ["O", 0.5871, 0.5755, 0.8385], ["O", 0.6538, 0.5826, 0.4175], ["Al", 0.8669, 0.2424, 0.0653], ["Al", 0.0313, 0.8365, 0.6047], ["O", 0.6332, 0.6746, 0.1108], ["Al", 0.4545, 0.9253, 0.9507], ["Ba", 0.1533, 0.2921, 0.4242], ["Ba", 0.1043, 0.5937, 0.4643], ["Ba", 0.9474, 0.9988, 0.9355], ["Ba", 0.6698, 0.0664, 0.0779], ["Ba", 0.7281, 0.7321, 0.5382], ["O", 0.9316, 0.3661, 0.0423], ["O", 0.4202, 0.7186, 0.187]]}, "run_times": ["r²SCAN and HSE06 on the channel's crystal in our DFT code (8 atoms): 279 s on 16 vCPUs (AMD EPYC).", "melt and quench of the insulator on the channel with PET-MAD, 10 runs (243 atoms): 943 to 1,547 s each on 16 vCPUs (AMD EPYC).", "r²SCAN relaxation of the stack in our DFT code, 10 runs (243 atoms): 413 to 947 s each on 16 vCPUs (AMD EPYC, Intel Xeon).", "melt, quench and vibrations of the glass with PET-MAD, on its energy's gradient, 6 runs (99 atoms): 3,302 to 3,413 s each on 4 vCPUs (AMD EPYC).", "r²SCAN relaxation of the glass in our DFT code, 6 runs (99 atoms): 122 to 548 s each on 16 vCPUs (AMD EPYC).", "levels of the glass in our DFT code, once with HSE06 and twice with dielectric-dependent PBE0, 6 runs (99 atoms): 200 to 406 s each on 16 vCPUs (AMD EPYC)."]}